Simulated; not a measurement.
{"fragment": "cyclo[CH(O)CHCHCHCHCHCHCH]", "formula": "C8H8O", "face": "Cu(111)", "about": "Part of a network of reactions for the thermal atomic layer deposition of Cu on itself. The slab was cut from the crystal at rev-vdW-DF2's lattice (a = 3.608 Å), and is 6.2 Å thick, with its lowest 50% of atoms held. In rev-vdW-DF2's tests of this slab with Cl, CO and an adatom, a finer k-mesh than the energies' moved an energy of adsorption by up to 0.02 eV (1.4%), a wider cell (where the site was the same) by 0.03 eV (2.2%), and more held layers by 0.04 eV (3.0%), where the percentages are of those energies' mean size.", "method": "Plane-wave PAW DFT. rev-vdW-DF2 made the structures and vibrations, from starts that learned potentials proposed, and r²SCAN+rVV10, optB88-vdW and RPBE are single points on those structures. optB88-vdW is close kin to rev-vdW-DF2, so their agreement shows little, and RPBE has no dispersion, so it binds large fragments too weakly. A star marks what is adsorbed. Each fragment is alone in its cell on a clean face, where a film that grows is crowded and rough. Energies are electronic, with no zero-point energy unless they say so. The slab is Cu64, with its lowest 32 atoms held, in a cell of 0.90 nm² by 22.5 Å, with a dipole correction. Its k-mesh is 2×2 shifted for structures and 4×4 shifted for energies, which are extrapolated from a Gaussian smearing of 0.2 eV. Each energy had a search for lower electronic states. rev-vdW-DF2's also tested for a magnet, and the other methods have spin only where it found one. Free molecules and solids were relaxed in rev-vdW-DF2 too, in cells and meshes of their own, and each method has one cutoff for them and the slab. Atoms count as bonded within 1.22 times the sum of their covalent radii plus 0.1 Å, and hollows of different stacking aren't told apart. Wavenumbers are with the slab held still, so by the reduced mass the stretch of a bond to one of its atoms is too low, by up to about half where that atom is much the lighter.", "search": "The learned potential PET-MAD relaxed 112 starts, which were made by docking it at random sites. It then tried 96 changes to the lowest. Another learned potential relaxed 144 more starts. DFT relaxed 5 of the proposed structures.", "known_errors": ["Against 9 binding energies of H, O and small molecules on Ru, Rh and Ir, derived from measurements, the mean absolute error was 0.33 eV (29% of the mean size) in rev-vdW-DF2, 0.49 (43%) in r²SCAN+rVV10, 0.33 (29%) in optB88-vdW and 0.29 (25%) in RPBE. In rev-vdW-DF2, all of them were too strong. RPBE's error is mostly that of NH₃ and two alkanes, which it binds too weakly or not at all. In rev-vdW-DF2, 7 differences between them of over 0.2 eV (0.61 on average) were 25% off, and 100% had the right sign. So rev-vdW-DF2 missed our pass mark (0.2 eV and 25%, with differences under 50% off and 85% right in sign). Trends between faces are barely tested. No measured case had a halogen, a precursor or a large ligand, or was on Mo or a compound.", "A random 75 early fragments were searched again, about three times as hard and from another seed. In rev-vdW-DF2 that found a state over 0.1 eV lower (3% of a mean formation energy) in 6 of them, by at most 0.8 eV. The larger ones among them had had about 50 to 65 starts on PET-MAD, where later ones have 112."], "first_starts_that_became_something_else_on_PET-MAD": {"cyclo[C(O)CHCHCHCHCHCHCH]* + H*": 13, "[CH]1[CH][CH][CH][CH]2[O][CH]2[CH][CH]1*": 6, "[O][CH]1[CH][CH][CH]2[CH][CH][CH][CH]12*": 3, "[CH]1[CH][CH]2[CH][CH][CH][CH]([CH]1)[O]2*": 2, "others": 8}, "formation_energy_eV": {"reaction": "H2O(g) + 8 CH4(g) → cyclo[CH(O)CHCHCHCHCHCHCH]* + 13 H2(g)", "rev-vdW-DF2": 10.07, "r²SCAN+rVV10": 10.66, "optB88-vdW": 9.96, "RPBE": 13.34, "range": "3.38 eV, 31% of their mean size (0.70 eV without RPBE)", "signs": "agree"}, "in_rev-vdW-DF2": {"bonded": "O to 2 Cu; C to 1 Cu (×5)", "bonds_to_the_slab_Å": {"O1–Cu(s)": [2.02, 2.06], "C4–Cu(s)": [2.16], "C10–Cu(s)": [2.38], "C12–Cu(s)": [2.28], "C14–Cu(s)": [2.28], "C16–Cu(s)": [2.36]}, "own_bonds_Å": {"O1–C2": 1.43, "C2–C4": 1.53, "C4–C6": 1.44, "C6–C8": 1.4, "C8–C10": 1.42, "C10–C12": 1.41, "C12–C14": 1.45, "C2–C16": 1.51, "C14–C16": 1.38}, "bader_charge_e": -0.97, "bader_charges_e": {"O1": -1.03, "C2": 0.52, "C4": -0.19, "C6": -0.08, "C8": -0.07, "C10": -0.07, "C12": -0.1, "C14": -0.08, "C16": -0.1}, "work_function_eV": {"clean": 5.02, "with_it": 4.11}, "d_band_centre_of_the_bonded_atoms_when_clean_eV": -2.44, "largest_move_of_a_slab_atom_Å": 0.16, "wavenumbers_cm-1": "53 81 106 124 169 194 241 279 291 295 319 427 453 529 555 638 690 702 740 769 806 823 848 886 901 913 930 940 989 1082 1126 1176 1197 1276 1285 1308 1346 1390 1409 1444 1467 1502 1522 2757 2885 2995 3013 3015 3021 3034 3054", "poses_and_their_eV_above_it_on_the_structures_mesh": [["O to 2 Cu; C to 1 Cu (×5)", 0.0], ["O to 2 Cu; C to 1 Cu (×4)", 0.05], ["O to 2 Cu; C to 1 Cu (×7)", 0.06], ["O to 1 Cu; C to 1 Cu (×5)", 0.1], ["O to 3 Cu; C to 1 Cu (×2)", 0.1]], "structure_Å": "O1 0.00 0.00 1.64; C2 1.15 0.47 2.34; H3 0.87 0.54 3.42; C4 1.39 1.93 1.92; H5 0.39 2.38 2.01; C6 2.36 2.89 2.35; H7 1.94 3.88 2.57; C8 3.75 2.85 2.48; H9 4.21 3.79 2.78; C10 4.70 1.79 2.35; H11 5.73 2.14 2.46; C12 4.63 0.39 2.23; H13 5.62 -0.07 2.31; C14 3.59 -0.61 2.33; H15 4.01 -1.60 2.53; C16 2.20 -0.60 2.30; H17 1.74 -1.57 2.54; Cu(s) 0.51 -1.14 0.05; Cu(s) -0.74 1.10 0.06; Cu(s) 1.86 1.24 -0.07; Cu(s) 4.50 1.12 0.08; Cu(s) 3.08 -1.06 0.15"}, "run_times": ["a search for a fragment's poses with the learned potential PET-MAD (81 atoms): 1,206 s on 16 vCPUs (Intel Xeon).", "relaxations with a learned potential, and not DFT (81 atoms): 23 s on one shared H100.", "rev-vdW-DF2 relaxation of a slab, 6 runs (64 to 81 atoms): 33 to 803 s each on 16 vCPUs (AMD EPYC, Intel Xeon).", "rev-vdW-DF2 single point on a slab, with a search for lower electronic states, 4 runs (64 to 81 atoms): 61 to 496 s each on 16 vCPUs (AMD EPYC, Intel Xeon).", "r²SCAN+rVV10 single point on a slab, with a search for lower electronic states, 2 runs (64 to 81 atoms): 156 to 400 s each on 16 vCPUs (AMD EPYC, Intel Xeon).", "optB88-vdW single point on a slab, with a search for lower electronic states, 2 runs (64 to 81 atoms): 51 to 297 s each on 16 vCPUs (AMD EPYC, Intel Xeon).", "RPBE single point on a slab, with a search for lower electronic states, 2 runs (64 to 81 atoms): 42 to 116 s each on 16 vCPUs (AMD EPYC, Intel Xeon).", "rev-vdW-DF2 force constants of an adsorbate by finite differences in the DFT code, 3 runs (81 atoms): 389 to 724 s each on 16 vCPUs (AMD EPYC)."]}